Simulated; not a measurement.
{"formula": "C6H5Cl2NO", "space_group": "P2_1/c", "property": "refractive index and optical absorption", "method": {"name": "r²SCAN+rVV10 by independent particles, moved to HSE06's gap, without excitons, local fields, phonons or spin–orbit coupling", "program": "dft", "known_error": "In our tests on three crystals of molecules or rare-gas atoms the refractive index was 6 to 9% too high, partly because their relaxed cells are denser than the measured ones."}, "notes": ["Local fields, which are strong in a molecule or a molecular ion, would lower the index most along its bonds, and can halve the birefringence, though they hardly changed a carbonate's.", "The onsets rest on HSE06's gap, which is too narrow in such crystals, and leave out excitons, which lower a real edge and so take back much of that error, or reverse it. In our two tests, that gap lay 0.3 and 0.4 eV above the measured edge of absorption.", "The remaining notes are on the crystal's structure and ground state.", "In a crystal of molecules, the gap in r²SCAN+rVV10 was typically 35 to 45% narrower than by G₀W₀ in our tests."], "structure": {"cell": {"a": 7.193, "b": 4.89, "c": 20.28, "beta": 104.29}, "sites": [["C", "4e", 0.0057, 0.0338, 0.1032], ["C", "4e", 0.0487, 0.7343, 0.3573], ["C", "4e", 0.092, 0.0875, 0.6883], ["C", "4e", 0.2425, 0.7342, 0.8587], ["C", "4e", 0.3153, 0.1073, 0.9364], ["C", "4e", 0.3764, 0.5901, 0.398], ["H", "4e", 0.0877, 0.2228, 0.4648], ["H", "4e", 0.1515, 0.5085, 0.601], ["H", "4e", 0.2859, 0.5773, 0.8278], ["H", "4e", 0.4093, 0.2547, 0.9679], ["H", "4e", 0.4728, 0.1077, 0.1004], ["O", "4e", 0.0572, 0.631, 0.2083], ["N", "4e", 0.1283, 0.1266, 0.935], ["Cl", "4e", 0.2503, 0.5681, 0.0486], ["Cl", "4e", 0.3243, 0.265, 0.2181]], "relaxed_in": "r²SCAN+rVV10", "starting_structure": "a measured one from the Crystallography Open Database"}, "values": {"refractive_index_at_long_wavelengths": 1.81, "electronic_permittivity": 3.29, "refractive_index_at_589_nm": 1.87, "refractive_index_at_589_nm_by_polarisation": {"along c": 1.74, "along b": 1.87, "perpendicular to the bc plane": 1.99}, "birefringence_at_long_wavelengths": 0.224, "birefringence_at_589_nm": 0.254, "abbe_number": 17, "onset_of_direct_absorption_at_1_per_μm_eV": 3.14, "onset_above_band_gap_eV": 0.07, "onset_of_direct_absorption_at_10_per_μm_eV": 3.74, "direct_absorption_at_589_nm_per_μm": 0, "efficiency_of_an_ideal_solar_cell_0.5_μm_thick_by_direct_absorption_percent": 2.9}, "ground_state": {"method": "r²SCAN+rVV10", "program": "dft", "energy_above_hull_meV_per_atom": 239, "magnetic_order": "none"}, "notes_on_the_results": {"notes": ["Every transition is moved up by 0.90 eV, which makes the least direct gap 3.11 eV, as in HSE06. The band gap in HSE06 is 3.07 eV, and without phonons nothing is absorbed between the two.", "The transition across r²SCAN+rVV10's least direct gap, at Γ, is weak: its Kane energy 2|p|²/m is 0.07 eV, as a mean over polarisations. That is summed over the 2 transitions within about 0.03 eV of the lowest. The first transition at that point whose mean Kane energy is 1 eV or more lies 1.55 eV higher.", "Some polarisation reaches 1 per μm at 3.11 eV, and at 3.29 eV all of them do, a spread of 0.18 eV. The first polarisation lies at 47° from c and the last along b, 90° apart.", "Up to 10 eV, the mean ε₂, smoothed by 0.1 eV, has peaks of 0.94 at 3.8 eV, 3.8 at 6.0 eV, 1.7 at 7.0 eV and 3.7 at 8.3 eV.", "Sunlight (AM1.5G) offers 1.5 mA/cm² above the band gap of 3.07 eV, of which a film 500 nm thick on a mirror, with no reflection at its front, absorbs 1.1. With only the radiative loss of a perfect absorber with that gap, a film's efficiency would be 2.9%."]}, "run_times": {"this_property": ["HSE06 single point with band energies (60 atoms, 18 k-points, bands at 8 k-points): 96 s on 32 vCPUs (Intel Xeon).", "r²SCAN+rVV10 single point with independent-particle optics (60 atoms, 24 k-points, 12-point k-mesh for the optics, 266 bands, k·p interpolation between the k-points): 42 s on 16 vCPUs (AMD EPYC).", "r²SCAN+rVV10 single point with independent-particle optics (60 atoms, 24 k-points, 1 k-point for the optics, 81 empty bands): 25 s on 16 vCPUs (AMD EPYC).", "Together these used 69 vCPU-minutes."]}}